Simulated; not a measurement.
{"formula": "Y2NiIrIn4", "space_group": "Amm2", "property": "orbital make-up of the electronic states", "method": {"name": "r²SCAN, with Löwdin's projections of the states", "program": "our DFT code", "known_error": "In our tests on 61 crystals, our DFT code and VASP agreed within 0.05 eV on a centre and 1 point on a share nine times in ten, but another choice of orbitals often changes a share by 10 to 60% of itself, and typically moves a centre by 0.1 eV, or by 0.3 for an early metal's d and 0.7 for a metal's p."}, "notes": ["Our DFT code projects the states on free atoms' orbitals, made orthogonal by Löwdin's method, and our own script averages over energy, so counts and shares are approximate.", "A shell's centre is the mean energy of the middle 80% of its filled states, over all its element's atoms, and its marks are the means around their 10% and 90% points. Its count includes its share of the bonds, so a formally empty shell has one too.", "Energies are from the Fermi level, and states are counted down to −12 eV, or −17 for Y 4d, In 5s and In 5p. A shell may have gaps between its marks, so its centre is a mean and needn't be a level. Weight in a distant band can pull a mark far out, and the centre too.", "Densities of states are of both spins, and are converged to about 5%, except beside narrow peaks and in dips. Those at the Fermi level are averaged over about 0.1 eV, so beside a steep edge they take in its tail.", "The rest of the states lies in shells that aren't named, such as most elements' outer s, or in no orbital, as between the atoms. Most metals' empty p shells aren't projected on, so their neighbours' counts and shares take in part of that weight.", "The d shell of Y is wide enough to take in part of the neighbours' states, so its weight in the filled states and at the Fermi level can be too high.", "These states are calculated without spin–orbit coupling, which would split In 5p and Ir 5d."], "values": {"filled_shells": {"Y 4d": {"electrons_per_atom": 2.0, "centre_eV": -2.36, "lower_mark_eV": -6.2, "upper_mark_eV": -0.3}, "Ni 3d": {"electrons_per_atom": 8.9, "centre_eV": -1.67, "lower_mark_eV": -2.5, "upper_mark_eV": -1.0}, "Ir 5d": {"electrons_per_atom": 8.1, "centre_eV": -2.43, "lower_mark_eV": -4.0, "upper_mark_eV": -1.1}, "In 5s": {"electrons_per_atom": 1.1, "centre_eV": -6.09, "lower_mark_eV": -8.5, "upper_mark_eV": -2.2}, "In 5p": {"electrons_per_atom": 2.3, "centre_eV": -2.97, "lower_mark_eV": -6.8, "upper_mark_eV": -0.5}}, "states_at_the_fermi_level_per_eV_per_atom": 0.55, "mean_states_per_eV_per_atom_in_ranges_from_the_fermi_level": {"−1.5 to 0 eV": 0.74, "−0.3 to 0 eV": 0.56, "0 to 0.3 eV": 0.48, "0 to 1.5 eV": 0.39}, "shares_at_the_fermi_level_percent": {"In 5p": 36, "Y 4d": 35, "Ni 3d": 9, "Ir 5d": 9, "In 5s": 4, "the rest": 7}, "states_at_the_fermi_level_per_eV_per_atom_of_its_element": {"Y 4d": 0.77, "Ni 3d": 0.41, "Ir 5d": 0.4, "In 5s": 0.041, "In 5p": 0.39}}, "structure": {"cell": {"a": 7.568, "b": 4.323, "c": 10.373}, "sites": [["Y", "2a", 0, 0, 0], ["Y", "2b", 0.5, 0, 0.1394], ["Ni", "2a", 0, 0, 0.2821], ["Ir", "2b", 0.5, 0, 0.852], ["In", "4c", 0.1931, 0, 0.7104], ["In", "4c", 0.2932, 0, 0.4235]], "relaxed_in": "r²SCAN", "starting_structure": "a calculated one from the Open Quantum Materials Database"}, "ground_state": {"method": "r²SCAN", "program": "our DFT code", "energy_above_hull_meV_per_atom": 8, "magnetic_order": "none"}, "notes_on_the_results": {"notes": ["Within 1.5 eV of the Fermi level the density of states, per eV and atom and averaged over about 0.1 eV, is highest (1.41) at the lower end of that range. Within 1.5 eV of the Fermi level it is lowest (0.29) at +0.50 eV."]}, "run_times": {"this_property": ["Our DFT code, r²SCAN single point with density of states (8 atoms, 405 k-points, 2,601-point k-mesh for the density of states): 48 s on 16 vCPUs (AMD EPYC)."]}}